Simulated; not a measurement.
{"formula": "Y5Si2As2", "space_group": "Cmce", "property": "orbital make-up of the electronic states", "method": {"name": "r²SCAN, with Löwdin's projections of the states", "program": "our DFT code", "known_error": "In our tests on 61 crystals, our DFT code and VASP agreed within 0.05 eV on a centre and 1 point on a share nine times in ten, but another choice of orbitals often changes a share by 10 to 60% of itself, and typically moves a centre by 0.1 eV, or by 0.3 for an early metal's d and 0.7 for a metal's p."}, "notes": ["Our DFT code projects the states on free atoms' orbitals, made orthogonal by Löwdin's method, and our own script averages over energy, so counts and shares are approximate.", "A shell's centre is the mean energy of the middle 80% of its filled states, over all its element's atoms, and its marks are the means around their 10% and 90% points. Its count includes its share of the bonds, so a formally empty shell has one too.", "Energies are from the Fermi level, and states are counted down to −17 eV. A shell may have gaps between its marks, so its centre is a mean and needn't be a level. Weight in a distant band can pull a mark far out, and the centre too.", "Densities of states are of both spins, and are converged to about 5%, except beside narrow peaks and in dips. Those at the Fermi level are averaged over about 0.1 eV, so beside a steep edge they take in its tail.", "The rest of the states lies in shells that aren't named, such as most elements' outer s, or in no orbital, as between the atoms. Most metals' empty p shells aren't projected on, so their neighbours' counts and shares take in part of that weight.", "The d shell of Y is wide enough to take in part of the neighbours' states, so its weight in the filled states and at the Fermi level can be too high."], "structure": {"cell": {"a": 14.546, "b": 7.614, "c": 7.663}, "sites": [["Y", "4a", 0, 0, 0], ["Y", "16g", 0.1351, 0.1698, 0.3337], ["Si", "8f", 0, 0.1234, 0.6234], ["As", "8d", 0.2017, 0, 0]], "relaxed_in": "r²SCAN", "starting_structure": "a calculated one from the Alexandria database"}, "values": {"filled_shells": {"Y 4d": {"electrons_per_atom": 2.1, "centre_eV": -2.55, "lower_mark_eV": null, "upper_mark_eV": -0.3}, "Si 3p": {"electrons_per_atom": 3.1, "centre_eV": -2.54, "lower_mark_eV": -4.6, "upper_mark_eV": -1.4}, "As 4s": {"electrons_per_atom": 1.5, "centre_eV": -11.23, "lower_mark_eV": -11.6, "upper_mark_eV": -10.5}, "As 4p": {"electrons_per_atom": 4.0, "centre_eV": -3.18, "lower_mark_eV": -4.4, "upper_mark_eV": -2.0}}, "states_at_the_fermi_level_per_eV_per_atom": 0.71, "mean_states_per_eV_per_atom_in_ranges_from_the_fermi_level": {"−1.5 to 0 eV": 0.26, "−0.3 to 0 eV": 0.46, "0 to 0.3 eV": 0.79, "0 to 1.5 eV": 0.62}, "shares_at_the_fermi_level_percent": {"Y 4d": 88, "Si 3p": 4, "As 4p": 2, "the rest": 6}, "states_at_the_fermi_level_per_eV_per_atom_of_its_element": {"Y 4d": 1.12, "Si 3p": 0.11, "As 4s": 0.011, "As 4p": 0.063}}, "ground_state": {"method": "r²SCAN", "program": "our DFT code", "energy_above_hull_meV_per_atom": 34, "magnetic_order": "none"}, "notes_on_the_results": {"notes": ["Part of Y 4d lies far down, among the s bands, which pull its lower mark down to −7.3 eV, so that isn't given as a value.", "Within 1.5 eV of the Fermi level the density of states, per eV and atom and averaged over about 0.1 eV, is highest (0.84) at +0.35 eV. It stays above half of that from −0.18 to +0.68 eV. Unaveraged, it is under 0.002, as in a gap or a very light band, from about −1.33 to −0.73 eV."]}, "run_times": {"this_property": ["Our DFT code, r²SCAN single point with density of states (18 atoms, 180 k-points, 900-point k-mesh for the density of states): 51 s on 16 vCPUs (AMD EPYC)."]}}